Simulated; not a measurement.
{"formula": "GdMnB4", "space_group": "Pbam", "property": "Mössbauer parameters", "of": {"nucleus": "155Gd"}, "method": {"name": "r²SCAN", "program": "dft", "known_error": "In our tests its isomer shifts missed 17 measured ones by 0.02 mm/s on average, of a range of 0.7."}, "notes": ["The parameters are for atoms at rest. Velocities are for the γ ray of 86.5 keV. The coupling is eQVzz, for the ground level's tabulated quadrupole moment Q of +1270 mb (Stone, IAEA, INDC(NDS)-0833, 2021).", "The isomer shift is against a source in SmPd₃, from the density at the nucleus by a straight line that is fitted to the measured shifts of 17 sites. Thirteen of those sites are in closely related silicides, and none is in an oxide. In our tests on three metals, Vzz was 0.4 to 1.6 times the measured one.", "Spin–orbit coupling is left out, which can move the gradients at and beside Gd. In our tests it moved some heavy elements' by next to nothing, and Bi's in Bi₂Se₃ by over half.", "The gradients are those of the magnetic state, whose order, uneven filling of the orbitals or slight distortion can give a site a gradient or an asymmetry that the structure's symmetry forbids.", "The remaining notes are on the crystal's structure and ground state.", "r²SCAN can give a metal moments that are too large, or that the real one lacks, and can choose the wrong order."], "caution": "The crystal's structure or ground state is in some doubt; see the notes after the results.", "structure": {"cell": {"a": 5.973, "b": 11.568, "c": 3.422}, "sites": [["Gd", "4g", 0.1261, 0.1506, 0], ["Mn", "4g", 0.1313, 0.4139, 0], ["B", "4h", 0.0227, 0.6899, 0.5], ["B", "4h", 0.1121, 0.5462, 0.5], ["B", "4h", 0.1397, 0.9674, 0.5], ["B", "4h", 0.2181, 0.8157, 0.5]], "relaxed_in": "r²SCAN", "starting_structure": "a measured one from the Crystallography Open Database"}, "values": {"sites": {"Gd": {"isomer_shift_mm_per_s": 0.48, "quadrupole_coupling_mm_per_s": -1.74, "Vzz_1e21_V_per_m2": -3.95, "asymmetry": 0.51, "Vzz_axis": "at 42° to its shortest bond (to B)"}}}, "ground_state": {"method": "r²SCAN", "program": "dft", "energy_above_hull_meV_per_atom": 0, "magnetic_order": "ferrimagnetic", "kind_of_order_is_decided_in_this_method": false}, "notes_on_the_results": {"notes": ["No hyperfine field is given, since in our tests at Eu and Gd its contact part was 3 to 8 times the whole measured field.", "The remaining notes are on the crystal's structure and ground state.", "The magnetic order is undecided, since the lowest states are too close to rank with confidence."]}, "run_times": {"this_property": ["r²SCAN single point with electric field gradients, 2 runs (24 atoms, spin-polarised): 64 s (360 k-points) and 2.1 min (784 k-points) on 16 vCPUs (AMD EPYC)."]}}